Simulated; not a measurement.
{"material": "amorphous SiO₂/largely crystalline HfO₂ with an oxide layer of 50% Bi and 50% Zr", "family": "dipole layers between amorphous silica and largely crystalline hafnia", "design": {"dopant": "Bi", "codopant": "Zr", "share": 50}, "added_cations_1e14_per_cm2": {"Bi": 3.63, "Zr": 3.63}, "method": "Learned potentials made this structure. NEP89 quenched the two films, and PET-MAD relaxed them, and then, with every mass set to 25 u, melted the middle of the stack at 5000 K, held it at 3200 K for 4.5 ps, cooled it to 1400 K in 9 ps and then to 100 K, and relaxed it. r²SCAN at 500 eV (PAW, Γ point, dipole correction) then relaxed it for up to 12 steps, towards 0.12 eV/Å. Atoms tagged 0 stayed where the potentials put them, and those tagged 2 moved as one body. The undoped stacks' and crystalline oxides' values were calculated beforehand in the DFT code, with the same PAW files. A threshold shift is the vacuum step of a blank, which is the same stack with a layer of HfO₂, less this stack's.", "check_against_measurements": "This method missed its check: for six elements, differences between mean shifts were 0.32 V off, where 0.25 was allowed and predicting no change gives 0.44. That supports a large change's direction, and not its size. The other quantities are unchecked. No measured shift was compared for Bi. No measured shift was compared for Zr.", "limits": "There is no silicon channel, gate metal or fixed charge, and the layer was put at the interface by hand. The potentials have no explicit long-range electrostatics. PET-MAD's energies favour large dipoles more than r²SCAN's do, so it probably exaggerates differences between layers. The slab's free faces can set its gap. The melt's height is fixed by an assumed volume for each oxide, which the added thickness mostly repeats.", "note": "This is one small glass. Its step scatters from glass to glass by 0.6 to 1.2 V, depending on the layer, so only the mean of many is a prediction. A state's shares are as the DFT code divides it among the atoms, and another division would give other shares.", "zero_of_the_shifts": "The blank only adds HfO₂ to HfO₂, which should shift nothing, yet its vacuum step lies 0.26 ± 0.05 V from that of the stack with no layer, for an unknown cause. So the zero of these shifts is unsure by about that much, and those from the blank were mostly more negative than the measured ones.", "threshold_shift_of_all_cells_V": {"mean": -0.333, "standard_error": 0.068, "cells": 127, "mean_from_the_stack_with_no_layer": -0.069}, "r2SCAN": {"vacuum_step_hafnia_less_silica_eV": -0.535, "slab_gap_eV": 2.81, "highest_filled_state_shares": {"O": 0.93, "Si": 0.0, "Hf": 0.05, "Zr": 0.02, "Bi": 0.0}, "lowest_empty_state_shares": {"O": 0.43, "Si": 0.01, "Hf": 0.04, "Zr": 0.03, "Bi": 0.49}, "threshold_shift_V": -1.05, "largest_force_left_eV_per_angstrom": 0.176, "dopants": {"Bi": {"effective_coordination_number": 3.56, "oxygen_bond_angstrom": 2.168, "share_of_its_oxygens_on_Si": 0.23, "share_of_its_oxygens_on_Hf": 0.69}, "Zr": {"effective_coordination_number": 5.56, "oxygen_bond_angstrom": 2.104, "share_of_its_oxygens_on_Si": 0.32, "share_of_its_oxygens_on_Hf": 0.63}}, "Si_O_Si_bridges": 44, "oxygens_on_one_Si": 8, "O_O_bonds": 0}, "structure_from_the_learned_potentials": {"cell_angstrom": [10.5, 10.5, 29.0], "elements": "O O Si O O O O Si O O O Si O O O Si O Si Si O O O O O O O Si O Si Si O O O Si O O Si O Si O Si O O O O Si O O Si O Si O O O O Si O O Si O O Si Si O O Si Si O Si Si O O O Hf O Hf O Hf Hf Hf Hf Hf O O O O O Hf O O O O O O O Hf O Hf O Hf O Hf O O Hf O Hf O Hf O O O Hf O O O O Hf O O O O O Hf O Hf Hf O O O Hf O Hf O O O O Hf O Hf O O O O O O O O O Zr O O Bi O O O Zr O Zr O Bi O Bi Zr O Bi", "tags": "0111011001111001111101001101100101010000011001100000110001111011000011011112221212222212111212112221222111221211112221221212112112111111222221211111111111111111111111", "positions_angstrom": [[8.967, 6.445, 8.046], [9.196, 0.472, 13.496], [1.587, 3.088, 11.626], [5.167, 6.726, 9.604], [9.405, 0.626, 7.932], [9.229, 6.482, 12.172], [9.28, 4.789, 10.181], [9.169, 3.607, 6.177], [5.308, 5.463, 5.218], [5.241, 2.993, 13.278], [8.38, 8.959, 12.165], [8.004, 7.463, 11.68], [4.042, 7.8, 11.595], [7.286, 8.563, 7.81], [1.901, 3.538, 7.459], [1.938, 0.299, 13.215], [9.217, 0.594, 10.787], [2.01, 4.289, 8.859], [8.691, 0.108, 9.311], [2.966, 9.418, 9.599], [4.008, 9.13, 7.298], [3.572, 4.758, 9.06], [6.119, 5.39, 7.651], [0.86, 5.498, 8.719], [4.797, 10.377, 11.218], [7.246, 1.7, 14.836], [3.455, 10.267, 8.294], [8.55, 4.092, 12.757], [3.538, 9.294, 11.114], [6.698, 5.622, 6.099], [3.082, 10.198, 5.137], [2.305, 9.7, 12.074], [2.336, 0.606, 7.47], [8.381, 0.104, 12.117], [7.866, 4.524, 5.752], [1.334, 1.656, 12.412], [9.377, 0.523, 6.305], [7.292, 7.122, 5.743], [1.704, 3.716, 5.856], [3.676, 7.601, 5.003], [1.979, 0.696, 5.875], [3.361, 0.656, 13.952], [6.482, 7.075, 12.152], [3.804, 6.419, 7.183], [4.608, 0.813, 8.817], [4.729, 3.498, 11.839], [7.058, 0.455, 9.49], [8.884, 2.026, 5.853], [8.414, 7.812, 8.72], [9.402, 3.874, 7.762], [4.685, 5.792, 8.374], [0.396, 0.261, 5.728], [1.57, 3.188, 9.99], [3.103, 3.476, 12.001], [2.661, 4.949, 5.293], [9.754, 5.168, 8.667], [0.123, 4.007, 5.495], [0.553, 4.277, 12.093], [8.828, 1.444, 14.766], [5.0, 5.089, 11.606], [7.793, 7.275, 10.101], [7.172, 8.71, 6.176], [9.55, 4.888, 11.78], [5.327, 2.464, 10.692], [8.358, 9.813, 5.807], [4.127, 9.036, 5.682], [3.829, 6.07, 5.6], [2.122, 2.226, 5.299], [5.174, 6.659, 11.231], [5.58, 0.919, 10.139], [5.762, 9.239, 5.51], [9.289, 9.064, 9.227], [2.56, 5.553, 15.584], [7.942, 10.281, 18.724], [9.107, 9.125, 17.282], [3.907, 9.532, 22.462], [0.405, 5.651, 23.942], [2.154, 1.696, 23.566], [0.998, 6.035, 16.645], [7.402, 4.288, 22.472], [5.965, 5.327, 19.461], [2.155, 6.948, 23.57], [9.145, 5.699, 21.991], [7.407, 8.096, 23.997], [9.143, 0.448, 21.979], [0.405, 8.094, 23.993], [5.451, 3.206, 18.964], [0.404, 4.285, 22.468], [2.435, 8.115, 18.698], [6.194, 9.693, 19.626], [1.296, 10.453, 17.676], [5.658, 8.418, 22.182], [8.861, 8.588, 19.475], [2.154, 5.698, 21.987], [0.578, 7.065, 20.112], [2.557, 6.462, 19.888], [7.402, 2.843, 23.995], [7.404, 9.534, 22.462], [9.151, 3.172, 22.179], [9.416, 5.969, 19.977], [9.154, 8.418, 22.178], [0.403, 9.533, 22.464], [7.399, 0.401, 23.937], [10.462, 4.248, 20.358], [7.888, 7.242, 17.628], [0.734, 9.798, 20.299], [9.15, 1.698, 23.565], [5.653, 3.172, 22.181], [2.271, 0.516, 19.729], [5.656, 5.7, 21.989], [3.645, 1.984, 20.288], [8.315, 7.591, 15.489], [0.14, 1.819, 17.284], [6.541, 0.972, 17.826], [3.906, 0.398, 23.935], [2.156, 3.169, 22.176], [0.405, 2.842, 23.988], [9.043, 2.716, 19.874], [5.652, 0.449, 21.977], [3.905, 8.093, 23.993], [6.59, 5.617, 17.548], [2.155, 8.419, 22.178], [7.496, 6.628, 19.638], [5.656, 6.947, 23.575], [4.716, 1.467, 15.754], [5.472, 1.14, 19.856], [5.652, 1.694, 23.565], [2.025, 5.219, 18.41], [3.972, 3.654, 16.989], [0.396, 0.401, 23.935], [4.504, 8.843, 18.568], [6.282, 8.498, 17.369], [3.222, 3.452, 18.853], [9.605, 0.927, 18.89], [7.454, 1.468, 20.161], [1.531, 2.296, 18.851], [7.401, 5.652, 23.953], [9.153, 6.949, 23.574], [3.901, 2.841, 23.995], [3.905, 4.285, 22.469], [2.152, 0.446, 21.982], [3.842, 4.75, 20.286], [3.904, 5.651, 23.944], [3.822, 9.765, 20.358], [10.346, 5.385, 15.236], [9.725, 6.327, 17.948], [7.663, 4.235, 20.293], [9.408, 3.257, 17.984], [3.82, 0.442, 18.187], [5.556, 0.963, 13.801], [1.12, 10.122, 14.455], [0.735, 7.991, 16.384], [5.502, 7.943, 15.392], [9.62, 2.816, 15.085], [9.454, 0.563, 15.989], [4.607, 6.962, 19.365], [9.819, 9.003, 15.423], [3.887, 8.953, 16.441], [2.998, 0.293, 16.198], [6.94, 0.78, 12.218], [8.511, 4.621, 14.809], [5.949, 9.61, 14.374], [6.104, 2.764, 16.847], [0.309, 8.719, 18.668], [1.81, 2.1, 16.1], [3.071, 3.598, 15.07]]}, "structure_after_r2SCAN": {"cell_angstrom": [10.5, 10.5, 29.0], "elements": "O O Si O O O O Si O O O Si O O O Si O Si Si O O O O O O O Si O Si Si O O O Si O O Si O Si O Si O O O O Si O O Si O Si O O O O Si O O Si O O Si Si O O Si Si O Si Si O O O Hf O Hf O Hf Hf Hf Hf Hf O O O O O Hf O O O O O O O Hf O Hf O Hf O Hf O O Hf O Hf O Hf O O O Hf O O O O Hf O O O O O Hf O Hf Hf O O O Hf O Hf O O O O Hf O Hf O O O O O O O O O Zr O O Bi O O O Zr O Zr O Bi O Bi Zr O Bi", "tags": "0111011001111001111101001101100101010000011001100000110001111011000011011112221212222212111212112221222111221211112221221212112112111111222221211111111111111111111111", "positions_angstrom": [[8.967, 6.445, 8.046], [9.324, 0.454, 13.503], [1.68, 3.213, 11.559], [5.152, 6.812, 9.542], [9.405, 0.626, 7.932], [9.363, 6.629, 12.044], [9.305, 4.794, 10.198], [9.169, 3.607, 6.177], [5.308, 5.463, 5.218], [5.349, 3.178, 13.179], [8.399, 9.042, 12.084], [8.056, 7.533, 11.653], [4.117, 7.854, 11.59], [7.286, 8.563, 7.81], [1.901, 3.538, 7.459], [2.111, 0.506, 13.108], [9.336, 0.608, 10.749], [2.018, 4.312, 8.839], [8.738, 0.104, 9.313], [2.994, 9.426, 9.605], [4.008, 9.13, 7.298], [3.58, 4.766, 9.054], [6.119, 5.39, 7.651], [0.86, 5.498, 8.719], [4.916, 10.386, 11.17], [7.49, 1.962, 14.645], [3.455, 10.267, 8.294], [8.837, 4.322, 12.952], [3.629, 9.345, 11.099], [6.698, 5.622, 6.099], [3.082, 10.198, 5.137], [2.415, 9.805, 12.055], [2.336, 0.606, 7.47], [8.492, 0.167, 12.088], [7.866, 4.524, 5.752], [1.414, 1.792, 12.319], [9.377, 0.523, 6.305], [7.292, 7.122, 5.743], [1.704, 3.716, 5.856], [3.676, 7.601, 5.003], [1.979, 0.696, 5.875], [3.558, 0.886, 13.748], [6.542, 7.136, 12.143], [3.804, 6.419, 7.183], [4.608, 0.813, 8.817], [4.831, 3.581, 11.728], [7.112, 0.464, 9.46], [8.884, 2.026, 5.853], [8.414, 7.812, 8.72], [9.402, 3.874, 7.762], [4.685, 5.792, 8.374], [0.396, 0.261, 5.728], [1.58, 3.202, 9.941], [3.206, 3.586, 11.874], [2.661, 4.949, 5.293], [9.754, 5.168, 8.667], [0.123, 4.007, 5.495], [0.717, 4.463, 12.016], [9.021, 1.573, 14.691], [5.119, 5.157, 11.463], [7.766, 7.296, 10.086], [7.172, 8.71, 6.176], [9.675, 5.021, 11.774], [5.397, 2.498, 10.612], [8.358, 9.813, 5.807], [4.127, 9.036, 5.682], [3.829, 6.07, 5.6], [2.122, 2.226, 5.299], [5.256, 6.736, 11.171], [5.639, 0.941, 10.089], [5.762, 9.239, 5.51], [9.312, 9.05, 9.217], [3.239, 6.318, 15.455], [8.401, 10.754, 18.264], [9.292, 9.194, 17.124], [4.417, 10.014, 22.149], [0.916, 6.133, 23.629], [2.664, 2.178, 23.253], [1.658, 6.55, 16.577], [7.913, 4.77, 22.159], [6.393, 5.736, 19.2], [2.666, 7.43, 23.257], [9.655, 6.181, 21.678], [7.917, 8.578, 23.684], [9.653, 0.93, 21.666], [0.915, 8.576, 23.68], [5.816, 3.692, 18.618], [0.915, 4.767, 22.155], [2.835, 8.533, 18.45], [6.605, 10.118, 19.052], [1.606, 10.855, 17.396], [6.168, 8.9, 21.869], [9.328, 9.476, 19.459], [2.664, 6.18, 21.674], [0.925, 7.467, 19.765], [3.022, 6.96, 19.685], [7.913, 3.325, 23.682], [7.915, 10.016, 22.15], [9.662, 3.654, 21.866], [9.821, 6.258, 19.58], [9.664, 8.9, 21.866], [0.914, 10.015, 22.151], [7.91, 0.883, 23.624], [10.942, 4.627, 20.028], [8.169, 7.367, 17.073], [1.253, 10.245, 20.06], [9.661, 2.18, 23.252], [6.163, 3.654, 21.868], [2.742, 0.939, 19.429], [6.166, 6.182, 21.676], [4.11, 2.404, 19.957], [8.938, 7.668, 15.1], [0.524, 2.207, 16.99], [6.918, 1.546, 17.53], [4.416, 0.88, 23.622], [2.667, 3.651, 21.863], [0.915, 3.324, 23.675], [9.495, 3.073, 19.609], [6.162, 0.931, 21.664], [4.416, 8.575, 23.68], [6.896, 5.805, 17.227], [2.665, 8.901, 21.865], [7.972, 7.11, 19.13], [6.167, 7.429, 23.262], [4.992, 1.742, 15.554], [5.926, 1.534, 19.496], [6.163, 2.176, 23.252], [2.489, 5.679, 18.236], [4.157, 4.025, 16.677], [0.907, 0.883, 23.622], [4.917, 9.218, 18.197], [6.483, 8.542, 16.84], [3.631, 3.896, 18.612], [10.076, 1.375, 18.636], [7.874, 1.919, 19.85], [1.966, 2.712, 18.51], [7.912, 6.134, 23.64], [9.664, 7.431, 23.262], [4.412, 3.323, 23.682], [4.415, 4.767, 22.156], [2.662, 0.928, 21.67], [4.323, 5.212, 20.023], [4.415, 6.133, 23.631], [4.326, 10.206, 20.051], [11.389, 5.192, 15.291], [10.089, 6.562, 17.56], [8.141, 4.725, 19.978], [9.752, 3.652, 17.664], [4.176, 0.758, 17.869], [5.736, 1.152, 13.696], [1.303, 10.436, 14.39], [1.088, 8.405, 16.233], [5.374, 8.056, 15.035], [10.049, 2.818, 14.911], [9.504, 0.764, 16.037], [5.038, 7.388, 19.098], [10.136, 9.282, 15.256], [4.066, 9.259, 16.151], [3.256, 0.657, 15.975], [7.116, 0.957, 12.126], [9.334, 4.803, 14.997], [6.017, 9.754, 14.099], [6.324, 3.238, 16.466], [0.601, 9.166, 18.539], [2.138, 2.441, 15.76], [3.128, 4.196, 14.83]]}, "run_times": ["melt and quench of 2 cells with the learned potential PET-MAD, 64 runs (166 atoms): 2,964 to 5,564 s each on 4 vCPUs (AMD EPYC).", "r²SCAN relaxation, 128 runs (166 atoms): 110 to 725 s each on 16 vCPUs (AMD EPYC, Intel Xeon).", "HSE06 single point, 4 runs (166 atoms): 494 to 808 s each on 16 vCPUs (AMD EPYC, Intel Xeon)."]}